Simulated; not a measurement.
{"formula": "TlCoZrS3", "space_group": "P2_1/m", "property": "refractive index and optical absorption", "method": {"name": "r²SCAN by independent particles, moved to HSE06's gap, without excitons, local fields, phonons or spin–orbit coupling", "program": "dft", "known_error": "We have no test on magnets, and in our tests on 54 other crystals with direct gaps over 1.2 eV, it missed the refractive index measured below the gap by 3% on average."}, "notes": ["In a magnet one shift for all transitions is crude, and those within an ion's own shell, which colour many such crystals, are missing. If p, d or f levels of Tl form a band edge, spin–orbit coupling mixes them, which can brighten a weak or forbidden transition, though not one that parity forbids, and can shrink the spread between polarisations.", "HSE06 can open a false gap in a magnetic chalcogenide, pnictide or intermetallic compound of V, Cr, Fe, Co or Ni that is really a metal, or make a real gap far too wide: in one of our tests three times the measured one.", "The onsets share the error of HSE06's gap. In our tests on 44 magnetic insulators of 3d metals, HSE06 missed the measured gap, mostly an edge of absorption, by 0.7 eV on average, and was usually too wide.", "The remaining notes are on the crystal's structure and ground state.", "r²SCAN's large moments can open a gap in a chalcogenide or pnictide of Fe, Co or Ni that is really a metal, as FeSe is, though a real gap may also be over twice as wide.", "r²SCAN can choose the wrong magnetic order, or give one to a crystal that really has none."], "caution": "Some of these results are doubtful; see the notes after them.", "values": {"refractive_index_at_long_wavelengths": 3.01, "electronic_permittivity": 9.05, "refractive_index_at_589_nm": 3.34, "refractive_index_at_589_nm_by_polarisation": {"at 24° from a": 3.03, "along b": 3.45, "at 46° from c": 3.52}, "birefringence_at_long_wavelengths": 0.511, "birefringence_at_589_nm": 0.49, "abbe_number": null, "onset_of_direct_absorption_at_1_per_μm_eV": 1.19, "onset_above_band_gap_eV": 0.1, "onset_of_direct_absorption_at_10_per_μm_eV": 2.21, "direct_absorption_at_589_nm_per_μm": 7.4, "efficiency_of_an_ideal_solar_cell_0.5_μm_thick_by_direct_absorption_percent": 29.4}, "structure": {"cell": {"a": 8.539, "b": 3.687, "c": 9.286, "beta": 112}, "sites": [["Tl", "2e", 0.231, 0.25, 0.2464], ["Co", "2e", 0.0776, 0.25, 0.6093], ["Zr", "2e", 0.6909, 0.25, 0.1632], ["S", "2e", 0.1123, 0.25, 0.8648], ["S", "2e", 0.5329, 0.25, 0.8555], ["S", "2e", 0.7907, 0.25, 0.4542]], "relaxed_in": "r²SCAN", "starting_structure": "a calculated one from the Alexandria database"}, "ground_state": {"method": "r²SCAN", "program": "dft", "energy_above_hull_meV_per_atom": 0, "magnetic_order": "antiferromagnetic"}, "notes_on_the_results": {"notes": ["Every transition is moved up by 0.51 eV, which makes the least direct gap 1.18 eV, as in HSE06. The band gap in HSE06 is 1.09 eV, and without phonons nothing is absorbed between the two.", "The transition across r²SCAN's least direct gap is weak: its Kane energy 2|p|²/m is 0.13 eV, as a mean over polarisations. The first transition at that point whose mean Kane energy is 1 eV or more lies 1.67 eV higher.", "Some polarisation reaches 1 per μm at 1.18 eV, and at 1.44 eV all of them do, a spread of 0.26 eV. The first polarisation lies at 52° from c and the last at 29° from a, 89° apart.", "Up to 8 eV, the mean ε₂, smoothed by 0.1 eV, has peaks of 6.8 at 2.5 eV, 7.9 at 3.9 eV and 9.5 at 5.8 eV.", "Light of 589 nm lies above the direct gap, so the index there is the real part of a complex one, which we haven't tested and which can change fast with the wavelength. The mean index rises by 0.0966 from 656 to 486 nm, for an Abbe number of 24.3, which doesn't count, since the crystal absorbs at or near those wavelengths.", "Sunlight (AM1.5G) offers 44.3 mA/cm² above the band gap of 1.09 eV, of which a film 500 nm thick on a mirror, with no reflection at its front, absorbs 39.9 by direct transitions. With only the radiative loss of a perfect absorber with that gap, a film's efficiency would be 29.4%.", "The remaining notes are on the crystal's structure and ground state.", "Against the structure on which the magnetic orders were first compared, the lowest one's relaxation strains the crystal by up to 1.3% and shifts atoms by up to 0.11 Å."]}, "run_times": {"this_property": ["HSE06 single point with band energies (24 atoms, 18 k-points, bands at 7 k-points, spin-polarised): 66 s on 16 vCPUs (AMD EPYC).", "HSE06 single point with band energies (24 atoms, 18 k-points, bands at 7 k-points, spin-polarised): 88 s on 32 vCPUs (Intel Xeon).", "PBEsol+U single point, 2 runs (24 atoms, 6 k-points, spin-polarised): 16 to 22 s each on 4 vCPUs (Intel Xeon).", "PBEsol+U search for the lowest filling of the orbitals (24 atoms, 6 k-points, spin-polarised, light settings): 3.8 min on 4 vCPUs (Intel Xeon).", "r²SCAN single point with independent-particle optics (24 atoms, 72 k-points, 261 bands, k·p interpolation between the k-points, spin-polarised): 2.6 min on 16 vCPUs (Intel Xeon).", "r²SCAN single point with independent-particle optics (24 atoms, 72 k-points, 1 k-point for the optics, 75 empty bands, spin-polarised): 3.1 min on 16 vCPUs (Intel Xeon).", "Together these used 2.9 vCPU-hours."]}}